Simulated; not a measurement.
{"formula": "CaLaCuSe3", "space_group": "Pnma", "property": "electric field gradients and quadrupole couplings", "method": {"name": "r²SCAN+rVV10", "program": "dft", "known_error": "In our tests on 74 crystals, 83 quadrupole couplings of various elements lay typically 10% from the measured ones, and within 25% four times in five, though small ones can be far off."}, "notes": ["The gradients are for atoms at rest. Vzz is the tensor's principal value of largest size. A coupling is the size of eQVzz/h, for the isotope's tabulated quadrupole moment Q (Stone, IAEA, INDC(NDS)-0833, 2021). A site's number counts its element's sites in the structure's order.", "The remaining notes are on the crystal's structure and ground state.", "r²SCAN+rVV10 puts Cu's and Ag's filled d levels too high, so such a compound's gap is typically 0.6 to 1.1 eV too narrow, and can close."], "caution": "Some of these results are doubtful; see the notes after them.", "structure": {"cell": {"a": 11.527, "b": 4.146, "c": 11.892}, "sites": [["Ca", "4c", 0.1833, 0.25, -0.0045], ["La", "4c", 0.516, 0.25, 0.1855], ["Cu", "4c", 0.2571, 0.25, 0.7145], ["Se", "4c", 0.1185, 0.25, 0.5585], ["Se", "4c", 0.283, 0.25, 0.3146], ["Se", "4c", 0.4476, 0.25, 0.6303]], "relaxed_in": "r²SCAN+rVV10", "starting_structure": "a calculated one from the Open Quantum Materials Database"}, "values": {"sites": {"Ca": {"Vzz_1e21_V_per_m2": 1.06, "asymmetry": 0.91, "isotope": "43Ca", "quadrupole_coupling_size_MHz": 1.04, "highest_NQR_line_MHz": 0.204}, "La": {"Vzz_1e21_V_per_m2": -4.13, "asymmetry": 0.44, "isotope": "139La", "quadrupole_coupling_size_MHz": 20.5, "highest_NQR_line_MHz": 4.31}, "Cu": {"Vzz_1e21_V_per_m2": 1.49, "asymmetry": 0.2, "Vzz_axis": "at 86° to its shortest bond (to Se)", "isotope": "63Cu", "quadrupole_coupling_size_MHz": 7.91, "highest_NQR_line_MHz": 3.98}, "Se1": {"Vzz_1e21_V_per_m2": 5.29, "asymmetry": 0.03}, "Se2": {"Vzz_1e21_V_per_m2": 12.4, "asymmetry": 0.59}, "Se3": {"Vzz_1e21_V_per_m2": 7.47, "asymmetry": 0.21}}}, "ground_state": {"method": "r²SCAN+rVV10", "program": "dft", "energy_above_hull_meV_per_atom": 29, "magnetic_order": "none"}, "notes_on_the_results": {"notes": ["By Löwdin's projections, Cu's d orbitals hold 9.79 electrons, and dxy + dx²−y² − (dxz + dyz)/2 − dz² is +0.01, with z along the axis of Vzz. These counts move charge from anions to cations, so they compare only between sites with like neighbours, and to about 0.03 electron. A positive imbalance makes Vzz more positive, but uneven p orbitals, which aren't counted, often outweigh it.", "Where the asymmetry is near 1, Vzz's sign and axis say little.", "The remaining notes are on the crystal's structure and ground state.", "The crystal's relaxation moved far from the starting structure."]}, "run_times": {"this_property": ["r²SCAN+rVV10 single point with electric field gradients (24 atoms, 84 k-points): 28 s on 16 vCPUs (Intel Xeon).", "r²SCAN+rVV10 single point (24 atoms, 84 k-points): 52 s on 16 vCPUs (Intel Xeon).", "Together these used 21 vCPU-minutes."]}}